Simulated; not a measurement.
{"formula": "Ga3AlN4", "space_group": "Cm", "property": "electronic permittivity and Born charges", "method": {"name": "HSE06 perturbation theory, with the ions held, on the structure from r²SCAN", "program": "dft", "known_error": "In our tests of HSE06 on 19 crystals without moments, the electronic permittivity was typically 2% from the measured one, and at worst 35% too low."}, "notes": ["The indices and the reflectance, at normal incidence, hold well below the gap and above the vibrations, and the polarisability is by Clausius and Mossotti's relation. A single permittivity is a mean over directions, and the single index and the reflectance follow from the mean electronic permittivity. The principal indices are listed lowest first, and the birefringence is their spread.", "Tensors have x along a and y in the plane of a and b, and a Born tensor is that of the atom at its site's listed position, with a row for each direction of the field. An element's sites are numbered in the structure's order.", "The structure's stability wasn't tested in HSE06.", "The remaining notes are on the crystal's structure and ground state.", "The gap in r²SCAN is typically 20 to 30% too narrow, by our tests."], "structure": {"cell": {"a": 11.647, "b": 3.164, "c": 5.477, "beta": 118.05}, "sites": [["Ga", "2a", 0, 0, 0], ["Ga", "2a", 0.2487, 0, 0.5817], ["Ga", "2a", 0.498, 0, 0.4964], ["Al", "2a", 0.7482, 0, 0.0808], ["N", "2a", 0.1908, 0, 0.1837], ["N", "2a", 0.4379, 0, 0.7712], ["N", "2a", 0.6879, 0, 0.6937], ["N", "2a", 0.9332, 0, 0.2651]], "relaxed_in": "r²SCAN", "starting_structure": "an ordered model of a disordered alloy, made by putting other elements into a structure from the Materials Project or the Crystallography Open Database and relaxing it with the learned potential PET-OMat"}, "values": {"electronic_permittivity": 4.86, "refractive_index": 2.2, "principal_refractive_indices": [2.193, 2.194, 2.226], "birefringence": 0.033, "reflectance_below_the_gap": 0.141, "electronic_polarisability_Å3_per_formula_unit": 12.0, "electronic_permittivity_tensor": [[4.92, 0, 0.06], [0, 4.81, 0], [0.06, 0, 4.84]], "born_charges_e": [{"site": "Ga1", "mean": 2.65, "tensor": [[2.62, 0, 0.04], [0, 2.65, 0], [0.05, 0, 2.69]]}, {"site": "Ga2", "mean": 2.66, "tensor": [[2.71, 0, 0.14], [0, 2.64, 0], [0.12, 0, 2.62]]}, {"site": "Ga3", "mean": 2.67, "tensor": [[2.75, 0, 0], [0, 2.64, 0], [-0.01, 0, 2.63]]}, {"site": "Al", "mean": 2.64, "tensor": [[2.78, 0, 0.03], [0, 2.51, 0], [0.05, 0, 2.63]]}, {"site": "N1", "mean": -2.62, "tensor": [[-2.7, 0, -0.09], [0, -2.48, 0], [-0.1, 0, -2.66]]}, {"site": "N2", "mean": -2.7, "tensor": [[-2.75, 0, -0.05], [0, -2.64, 0], [-0.09, 0, -2.72]]}, {"site": "N3", "mean": -2.64, "tensor": [[-2.72, 0, -0.05], [0, -2.65, 0], [-0.04, 0, -2.56]]}, {"site": "N4", "mean": -2.67, "tensor": [[-2.69, 0, -0.03], [0, -2.67, 0], [0.02, 0, -2.64]]}]}, "ground_state": {"method": "r²SCAN", "program": "dft", "energy_above_hull_meV_per_atom": 4, "magnetic_order": "none"}, "run_times": {"this_property": ["HSE06 single point (8 atoms, 48 k-points): 9 s on 16 vCPUs (AMD EPYC).", "HSE06 DFPT permittivity and Born charges with their ground state (8 atoms, 48 k-points): 3.3 min on 16 vCPUs (AMD EPYC).", "HSE06 DFPT permittivity and Born charges with their ground state (8 atoms, 225 k-points, 384-point k-mesh for the field's response in a reduced basis, 48-point k-mesh for the exact exchange in that response): 30 min on 32 vCPUs (Intel Xeon).", "Together these used 17 vCPU-hours."]}}